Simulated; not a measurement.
{"formula": "Ra4LaIr3O12", "space_group": "C2/m", "property": "Mössbauer parameters", "of": {"nucleus": "193Ir"}, "method": {"name": "r²SCAN", "program": "dft", "known_error": "These runs use the DFT code's usual PAW data, as the ground state did."}, "notes": ["The hyperfine field rests on the calculated magnetic order, leaves out its orbital and dipolar parts, which can be as large, and isn't given as a value. It has hardly been tested at this nucleus, and may be several times off.", "Spin–orbit coupling is left out, which can move the gradients at and beside Ir. In our tests it moved some heavy elements' by next to nothing, and Bi's in Bi₂Se₃ by over half.", "The gradients are those of the magnetic state, whose order, uneven filling of the orbitals or slight distortion can give a site a gradient or an asymmetry that the structure's symmetry forbids.", "The gradient at Ir depends on how its open d shell is filled, which spin–orbit coupling, left out here, can change. In our tests on four salts of Fe with nearly degenerate d orbitals, the splittings were mostly 1.6 to 3 times too large.", "The remaining notes are on the crystal's structure and ground state.", "Nearly all the compounds of Ra from which the hull is built are copies of like elements' compounds, so a missing competing phase is likelier than usual.", "The magnetic orders were compared without spin–orbit coupling, which is strong on Ir, and can change which is lowest.", "r²SCAN can choose the wrong magnetic order, or give one to a crystal that really has none."], "caution": "The crystal's structure or ground state is in some doubt; see the notes after the results.", "values": {"sites": {"Ir1": {"isomer_shift_mm_per_s": -0.85, "quadrupole_splitting_mm_per_s": 4.51, "Vzz_1e21_V_per_m2": 29.0, "asymmetry": 0.22, "Vzz_axis": "at 50° to its shortest bond (to O)", "contact_hyperfine_field_T": null}, "Ir2": {"isomer_shift_mm_per_s": -0.37, "quadrupole_splitting_mm_per_s": -3.57, "Vzz_1e21_V_per_m2": -22.4, "asymmetry": 0.45, "Vzz_axis": "at 62° to its shortest bond (to O)", "contact_hyperfine_field_T": null}}, "mean_isomer_shift_mm_per_s": -0.53}, "structure": {"cell": {"a": 10.399, "b": 6.089, "c": 10.602, "beta": 109.31}, "sites": [["Ra", "4i", 0.1295, 0, 0.3904], ["Ra", "4i", 0.2843, 0, 0.8516], ["La", "2a", 0, 0, 0], ["Ir", "2d", 0, 0.5, 0.5], ["Ir", "4i", 0.4173, 0, 0.2475], ["O", "4i", 0.2286, 0, 0.1378], ["O", "4i", 0.3881, 0, 0.6243], ["O", "8j", 0.044, 0.2693, 0.863], ["O", "8j", 0.1133, 0.2648, 0.6243]], "relaxed_in": "r²SCAN", "starting_structure": "a guess, made by putting other elements into another crystal's structure, with its cell estimated from like compounds, by learned potentials and a fit to DFT's volumes"}, "ground_state": {"method": "r²SCAN", "program": "dft", "energy_above_hull_meV_per_atom": 0, "magnetic_order": "antiferromagnetic"}, "notes_on_the_results": {"notes": ["The parameters are for atoms at rest. Velocities are for the γ ray of 73 keV. The splitting has the sign of eQVzz, for the ground level's tabulated quadrupole moment Q of +751 mb (Stone, IAEA, INDC(NDS)-0833, 2021). A site's number counts its element's sites in the structure's order.", "At Ir1 the calculation gives a contact hyperfine field of zero.", "At Ir2 the calculation gives a contact hyperfine field of size 31.4 T.", "By Löwdin's projections in the DFT code, Ir1's d orbitals hold 7.10 electrons, and dxy + dx²−y² − (dxz + dyz)/2 − dz² is +0.46, with z along the axis of Vzz; Ir2's d orbitals hold 6.93 electrons, and dxy + dx²−y² − (dxz + dyz)/2 − dz² is −0.31, with z along the axis of Vzz. These counts move charge from anions to cations, so they compare only between sites with like neighbours, and to about 0.03 electron. A positive imbalance makes Vzz more positive, but uneven p orbitals, which aren't counted, often outweigh it.", "The isomer shift is against Ir metal, from the density at the nucleus by a straight line that is fitted to the measured shifts of 7 sites. So few sites make the known error itself unsure, and five of them are complex ions, which we calculated in salts of our own choice.", "The remaining notes are on the crystal's structure and ground state.", "Against the structure on which the magnetic orders were first compared, the lowest one's relaxation strains the crystal by up to 1.0% and shifts atoms by up to 0.08 Å.", "Without a U, the gap in r²SCAN of a compound with moments on an open d shell can be several times too narrow.", "We don't give the band gap with spin–orbit coupling, which is in doubt."]}, "run_times": {"this_property": ["r²SCAN single point with electric field gradients (20 atoms, 256 k-points, spin-polarised): 3.1 min on 16 vCPUs (Intel Xeon).", "r²SCAN single point (20 atoms, 256 k-points, spin-polarised): 3.1 min on 16 vCPUs (Intel Xeon).", "Together these used 99 vCPU-minutes."]}}